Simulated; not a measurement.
{"formula": "AuAsO4", "space_group": "C2/c", "property": "point defect", "of": {"defect": "N on O's site", "site": ["O", "8f", 0.0212, 0.2291, 0.0743]}, "method": {"name": "HSE06 supercell at one k-point, with the atoms held where r²SCAN left them after a search in PBEsol, and corrected for its size", "program": "VASP 6.6.1, with our DFT code for the band gap and the permittivities, and pydefect 0.10.1 for the correction", "known_error": "Only two deep acceptors' levels were checked, which were 0.06 and 0.13 eV deeper than measured."}, "notes": ["Only the nearest neighbours are listed, so longer bonds may be left out.", "The remaining notes are on the crystal's structure and ground state.", "In our tests on compounds of Rh, Ir, Pd, Pt or Au with oxygen or a halogen, the gap in r²SCAN was typically 30 to 50% narrower than HSE06's, which may itself be too wide."], "caution": "Some of these results are doubtful; see the notes after them.", "structure": {"cell": {"a": 8.031, "b": 5.879, "c": 7.849, "beta": 96.33}, "sites": [["Au", "4c", 0.25, 0.25, 0], ["As", "4e", 0, 0.0658, 0.25], ["O", "8f", 0.0212, 0.2291, 0.0743], ["O", "8f", 0.1808, 0.0861, 0.7826]], "relaxed_in": "r²SCAN", "starting_structure": "a calculated one from the Materials Project"}, "values": {"host_band_gap_eV": 3.72, "stable_charges": [1, 0, -1], "transition_levels": [{"charges": "+1/0", "above_valence_band_eV": 0.77, "below_conduction_band_eV": 2.95}, {"charges": "0/-1", "above_valence_band_eV": 2.79, "below_conduction_band_eV": 0.92}]}, "ground_state": {"method": "r²SCAN", "program": "our DFT code", "energy_above_hull_meV_per_atom": 0, "magnetic_order": "none"}, "notes_on_the_results": {"notes": ["Charges from +1 to −1 were calculated, in a supercell of 48 atoms whose images lie 9.8 Å apart. There, at one mean-value k-point, away from Γ, VASP relaxed eight defect structures with PBEsol, and then, with r²SCAN, the best at each charge that the defect held. A relaxation stops, often at its first step in the second functional, once it is predicted to gain under 4 meV more in the first or 8 meV in the second, and that gain is counted. One that runs out of steps may have up to 50 meV left. The size correction (after Kumagai and Oba) uses a static permittivity of 5.1 to 6.9 by axis. Of two sites it is on the one that is lowest at a charge of −1, by 0.22 eV in PBEsol. Its other charges were started only there, and on another site its levels may differ.", "VASP then ran HSE06 on three of the defect's structures and on the perfect cell, with the atoms held. Those are the states that were stable in r²SCAN or might become so, and the hybrid hasn't tested any other charge. The valence-band top is the perfect cell's highest level, moved by r²SCAN's step from its k-point to the true top, and the gap of 3.7 eV is HSE06's by our DFT code. These values leave out spin–orbit coupling, which widens the ground state's gap by 0.02 eV.", "As the Fermi level rises through the gap, the defect's charge goes from +1 to 0, then −1. (+1/0) lies 0.77 eV above the valence-band top and 2.95 eV below the conduction-band bottom. (0/−1) lies 2.79 eV above the valence-band top and 0.92 eV below the conduction-band bottom.", "Counting from the valence-band top, the study from r²SCAN's energies, in the same gap, has (+1/0) at 0.65 eV; (0/−1) at 2.77 eV.", "At a charge of −1, it has 1 As at 1.78 Å and 1 Au at 1.99 Å, where O had 1 As at 1.70 Å and 1 Au at 1.99 Å, and lies 0.5 Å off the site. At a charge of 0, with one unpaired electron and 81% of the atoms' spin on one N, it has 1 As at 1.83 Å and 1 Au at 1.96 Å, where O had 1 As at 1.70 Å and 1 Au at 1.99 Å. At a charge of +1, it has 1 O at 1.56 Å, 1 As at 1.88 Å and 1 Au at 2.04 Å, where O had 1 As at 1.70 Å and 1 Au at 1.99 Å, and lies 0.6 Å off the site, and one O atom has moved 0.8 Å towards the defect's site.", "HSE06 often makes so wide a gap too narrow, by a few tenths of an eV or, in the widest, by over 2 eV, so levels may lie further from one edge or both than is given, and one just inside the true gap may be missed."]}, "run_times": {"this_property": ["Our DFT code, r²SCAN single point (12 atoms, 48 k-points): 9 s on 4 vCPUs (AMD EPYC).", "Our DFT code, HSE06 single point with band energies (12 atoms, 48 k-points, bands at 3 k-points): 54 s on 16 vCPUs (AMD EPYC).", "Our DFT code, r²SCAN single point with band energies (12 atoms, 108 k-points, bands at 4 k-points): 12 s on 4 vCPUs (AMD EPYC).", "Our DFT code, r²SCAN DFPT Γ-point phonons, permittivity and Born charges with their ground state (12 atoms, 96 k-points, further k-points of its own for the field's response): 31 s on 16 vCPUs (AMD EPYC).", "pydefect, finite-size charge corrections, 9 runs: 2 to 3 s each on 4 vCPUs, summing to 21 s.", "Its runs, timed or not, include those on the perfect crystal, and the semilocal search for the defect's structures."]}}